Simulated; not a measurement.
{"formula": "Hf4AlC2Sb", "space_group": "P-6m2", "property": "relaxed structure and formation energy", "method": {"name": "r²SCAN", "program": "dft", "known_error": "On alloys and other crystals with few anions or none in our tests, it missed measured formation enthalpies by 0.05 eV per atom and volumes by 1.5% on average. Its competing phases and elements may have used any of our builds. Put on one zero, their energies agreed within 0.13 meV per atom in nine of ten, but about one magnetic run in fifty ended in another state."}, "notes": ["A learned potential took the relaxation's first steps, and DFT finished it. No distortion of lower symmetry was looked for, except any that an order of spins or orbitals brings, so the crystal may be unstable against one.", "The values with spin–orbit coupling rest on a further run, with no atom moved. All the others leave it out.", "The hull is built from a list of measured and predicted phases of these elements, in the same method. Most of those were relaxed by a learned potential and then loosely by DFT, which in a few left the potential's cell as it was.", "In our tests the cohesive energies of 22 transition metals missed by 0.4 eV per atom on average, and a compound carries its elements' errors in proportion.", "The states at the Fermi level are averaged over about 0.1 eV.", "A label such as Hf1 counts that element's sites, in the structure's order.", "Our list of phases has no other structure of this formula, so none was compared."], "structure": {"cell": {"a": 3.328, "c": 14.108}, "sites": [["Hf", "2g", 0, 0, 0.3373], ["Hf", "2h", "1/3", "2/3", 0.1633], ["Al", "1a", 0, 0, 0], ["C", "2i", "2/3", "1/3", 0.2514], ["Sb", "1d", "1/3", "2/3", 0.5]], "relaxed_in": "r²SCAN", "before_relaxation": {"source": "a calculated one from the Open Quantum Materials Database", "space_group": "P-6m2", "cell": {"a": 3.331, "c": 14.19}, "sites": [["Hf", "2g", 0, 0, 0.3354], ["Hf", "2h", "1/3", "2/3", 0.1622], ["Al", "1a", 0, 0, 0], ["C", "2i", "2/3", "1/3", 0.2493], ["Sb", "1d", "1/3", "2/3", 0.5]]}}, "values": {"formation_energy_eV_per_atom": -0.787, "energy_above_hull_meV_per_atom": 44, "cohesive_energy_eV_per_atom": 6.64, "band_gap_eV": 0.0, "states_at_fermi_level_per_eV_per_atom": 0.28, "unenhanced_sommerfeld_coefficient_mJ_per_K2_per_mol_of_atoms": 0.67, "density_g_per_cm3": 10.88, "volume_Å3_per_atom": 16.91, "magnetic_order": "none", "formation_energy_with_spin_orbit_eV_per_atom": -0.788, "band_gap_with_spin_orbit_eV": 0.0, "states_at_fermi_level_with_spin_orbit_per_eV_per_atom": 0.3, "dimensions_of_bonding": 3, "is_polar": false, "nearest_neighbours_Å": {"Hf–C": 2.27, "Hf–Sb": 2.99, "Hf–Al": 3.0}, "neighbours": {"Hf1": "3 C at 2.27 Å, 3 Sb at 2.99 Å and 9 Hf (3 at 3.12 and 6 at 3.33 Å)", "Hf2": "3 C at 2.29 Å, 3 Al at 3.00 Å and 9 Hf (3 at 3.12 and 6 at 3.33 Å)", "Al": "6 Hf at 3.00 Å", "C": "6 Hf (3 at 2.27 and 3 at 2.29 Å) [CHf₆ octahedron, angles 86 to 94°]", "Sb": "6 Hf at 2.99 Å and 6 Sb at 3.33 Å [anticuboctahedron]"}, "shortest_distances_of_other_pairs_Å": {"Al–Al": 3.33}, "lowest_mixture_of_other_formulas": [{"formula": "Hf6C5", "space_group": "C2/m", "share_of_atoms": 0.516, "formation_energy_eV_per_atom": -1.04, "structure_is_from": "Alexandria"}, {"formula": "HfSb", "space_group": "Cmcm", "share_of_atoms": 0.219, "formation_energy_eV_per_atom": -0.624, "structure_is_from": "the Materials Project"}, {"formula": "HfAl2", "space_group": "P6_3/mmc", "share_of_atoms": 0.188, "formation_energy_eV_per_atom": -0.512, "structure_is_from": "the Materials Project"}, {"formula": "Hf3CSb", "space_group": "Cmcm", "share_of_atoms": 0.078, "formation_energy_eV_per_atom": -0.791, "structure_is_from": "Alexandria"}], "energy_above_that_mixture_meV_per_atom": 44}, "notes_on_the_results": {"notes": ["Through its 3 C, each Hf shares edges with 3 Hf, and corners with 9 Hf (Hf–C–Hf 93 to 179°). That count leaves out Al and Sb.", "The formation energy is relative to hcp Hf, fcc Al, graphite and rhombohedral Sb.", "No lower state came from starting with parallel spins.", "Its electrons could fill whole bands, but these overlap the next by at least 1.92 eV."]}, "run_times": {"relaxation_and_ground_state": ["The learned potential PET-MAD, first guess at the structure, which DFT may not use (8 atoms): 15 s on 4 vCPUs (Intel Xeon).", "r²SCAN single point, 5 runs (8 atoms): from 13 s (363 k-points, light settings) to 28 s (900 k-points) on 4 vCPUs (AMD EPYC), summing to 95 s.", "r²SCAN relaxation (8 atoms, 363 k-points, 5 steps): 27 s on 4 vCPUs (AMD EPYC).", "r²SCAN single point with band energies (8 atoms, 432 k-points, bands at 150 k-points): 38 s on 4 vCPUs (AMD EPYC).", "r²SCAN single point with density of states (8 atoms, 162 k-points, 1,296-point k-mesh for the density of states): 28 s on 4 vCPUs (AMD EPYC).", "r²SCAN+SOC single point with density of states (8 atoms, 162 k-points, 1,296-point k-mesh for the density of states): 24 s on 16 vCPUs (AMD EPYC).", "Together these used 20 vCPU-minutes."]}}